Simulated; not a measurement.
{"formula": "TiCoSn", "space_group": "F-43m", "property": "relaxed structure and ground state", "method": {"name": "AM05", "program": "VASP 6.6.1", "in_general": "The crystal is relaxed with density functional theory in VASP, a plane-wave PAW code, using AM05, a GGA functional, with spin. DFT starts from a learned potential's guess (PET-MAD or PET-OMat) where that lies near the starting structure, and from the starting structure too where the guess goes far. A few collinear magnetic orders are tried wherever a moment survives, and the relaxation keeps the starting symmetry unless such an order lowers it. All this is at 0 K, for perfectly ordered crystals, without zero-point energy, spin–orbit coupling, a Hubbard U or long-range dispersion forces. VASP gives the energies, forces and stresses, and our own optimiser moves the atoms and the cell, with the stress corrected for the finite cutoff."}, "values": {"volume_Å3_per_atom": 16.84, "density_g_per_cm3": 7.41, "formation_energy_eV_per_atom": -0.343, "band_gap_eV": 0.0, "magnetic_order": "none"}, "structure": {"cell": {"a": 5.868}, "sites": [["Ti", "4a", 0, 0, 0], ["Co", "4c", 0.25, 0.25, 0.25], ["Sn", "4b", 0.5, 0.5, 0.5]], "relaxed_in": "AM05", "starting_structure": "a calculated one from the Materials Project", "before_relaxation": {"space_group": "F-43m", "cell": {"a": 5.951}, "sites": [["Ti", "4a", 0, 0, 0], ["Co", "4c", 0.25, 0.25, 0.25], ["Sn", "4b", 0.5, 0.5, 0.5]]}}, "notes_on_the_results": {"notes": ["Relaxed TiCoSn: space group F-43m, 3 atoms in the primitive cell, 16.84 Å³ per atom, 7.41 g/cm³", "Neighbours: Ti has 4 Co at 2.54 Å and 6 Sn at 2.93 Å. Co has 4 Sn at 2.54 Å and 4 Ti at 2.54 Å. Sn has 4 Co at 2.54 Å and 6 Ti at 2.93 Å.", "Formation energy: −0.343 eV per atom, from ω-Ti (space group P6/mmm; AM05 puts this form 16 meV per atom lower than hcp Ti), ferromagnetic hcp Co (space group P6_3/mmc) and grey Sn (space group Fd-3m).", "Magnetism: no moments.", "This is the lowest state found from seven collinear starts. On the structure relaxed from parallel spins, rougher runs with fewer k-points give the states these energies in meV per Ti or Co atom: parallel (0.2 μB on Ti and 0.3 μB on Co), −3.7; no moments, 0. With each relaxed and with the full k-points, the lowest of them loses its moments.", "Band gap (AM05): none, so it is a metal. The density of states at the Fermi level, averaged over about 0.1 eV, is 2.14 per eV per atom."]}, "run_times": {"this_calculation": ["The learned potential PET-OMat, first guess at the structure, which DFT may not use (3 atoms): 9 s on 4 vCPUs (AMD EPYC).", "VASP, AM05 single point, 8 runs (light settings): from 14 s (3 atoms, 8×8×8 k-mesh) to 4.5 min (12 atoms, 128 k-points, spin-polarised) on 16 vCPUs, summing to 9.2 min.", "The learned potential PET-OMat, finite-difference Hessian to precondition DFT's relaxation, 5 runs (3 atoms): 9 to 11 s each on 4 vCPUs (AMD EPYC), summing to 49 s.", "VASP, AM05 relaxation, 5 runs (3 atoms): from 72 s (13×13×13 k-mesh, 3 steps) to 4.6 min (7×7×7 k-mesh, spin-polarised, 12 steps) on 16 vCPUs, summing to 14 min.", "VASP, AM05 single point with band energies (3 atoms, 1,024 k-points, bands at 96 k-points): 39 s on 16 vCPUs (Intel Xeon).", "Together these used 6.5 vCPU-hours."]}}